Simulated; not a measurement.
{"formula": "Cs3KCa2F9", "space_group": "P-3m1", "property": "Bader charges", "method": {"name": "r²SCAN, with Bader's analysis of the density", "program": "our DFT code", "known_error": "In our tests on over 100 crystals, our DFT code's and VASP's mean charges of an element differed by 0.01 e in the median, and by about 0.3 e at most, in perchlorates, where our DFT code's match a calculation with all the electrons."}, "notes": ["Sites are numbered by element in the order of the structure's list, and are given only where an element's atoms differ by 0.05 e or more.", "A Bader charge is not an oxidation state: in a salt it's usually smaller, and in an alloy it also counts how the atoms share the space.", "Our own script averages the atoms' charges, and gives any maximum of the density on a bond between two like atoms of a non-metal or metalloid to those atoms.", "Electrons between the atoms, as in an electride, count as an atom's unless the density has a maximum there.", "The remaining notes are on the crystal's structure and ground state.", "r²SCAN can give a metal moments that are too large, or that the real one lacks, and can choose the wrong order."], "caution": "The crystal's structure or ground state is in some doubt; see the notes after the results.", "values": {"mean_charges_e": {"Cs": 0.92, "K": 0.88, "Ca": 1.66, "F": -0.77}, "charges_of_unlike_sites_e": {"F1": -0.84, "F2": -0.74}, "mean_basin_volumes_Å3": {"Cs": 35.7, "K": 17.6, "Ca": 11.3, "F": 17.3}}, "structure": {"cell": {"a": 6.543, "c": 8.182}, "sites": [["Cs", "1a", 0, 0, 0], ["Cs", "2d", "1/3", "2/3", 0.3468], ["K", "1b", 0, 0, 0.5], ["Ca", "2d", "1/3", "2/3", 0.8533], ["F", "3e", 0.5, 0, 0], ["F", "6i", 0.1792, 0.8208, 0.6847]], "relaxed_in": "r²SCAN", "starting_structure": "a calculated one from the Alexandria database"}, "ground_state": {"method": "r²SCAN", "program": "our DFT code", "energy_above_hull_meV_per_atom": 60, "magnetic_order": "ferromagnetic", "kind_of_order_is_decided_in_this_method": false}, "notes_on_the_results": {"notes": ["The remaining notes are on the crystal's structure and ground state.", "The magnetic order is undecided, since the lowest states are too close to rank with confidence.", "The ground state's Fermi level lies less than 0.1 eV below a gap of about 7.5 eV, with 1 hole between them for every 15 atoms. The crystal's carriers and moments are those of holes in its anions' p bands. A functional without exact exchange spreads such holes too far, and so can a hybrid on the same symmetric structure. A real crystal would probably trap them, on single anions or in bonds between two, and not be a magnetic metal."]}, "run_times": {"this_property": ["Our DFT code, r²SCAN single point with Bader charges (15 atoms, 288 k-points, spin-polarised): 54 s on 16 vCPUs (Intel Xeon)."]}}